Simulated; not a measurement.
{"formula": "SiC", "space_group": "F-43m", "property": "a dopant's or impurity's charge states, levels and formation energy", "of": {"defect": "Co on C's site"}, "series": ["Guests on C's site in SiC (F-43m)", "Co on C's site in different crystals"], "results": {"r²SCAN": {"method": {"name": "r²SCAN supercell at one k-point, searched from several starting structures in PBEsol, corrected for its size, and set against HSE06's band edges, with the energies of the states that are stable or nearly so from a larger supercell of 144 atoms", "program": "VASP 6.6.1 for the supercells and the alignment of the band edges, and our DFT code for the host's permittivities, gap in HSE06 and competing phases, with our own scripts for the search, the relaxations and the size correction", "known_error": "As it's run here, against 45 measured levels of 3d metals on a site (19 in Si or Ge), this method was 0.21 eV off on average, or 17% of the gap (101% at worst), and mostly too high, where guessing mid-gap is 24% off. Any that it didn't find in the gap (8) count as at its edge. That missed our pass mark, since it often mistook the change from one guest to another. As it's run here, 30 levels of 3d metals were 0.19 eV from measured ones on average, or 22% of their mean depth, and mostly too high. Any that it didn't find in the gap (1) count as at its edge. The tests of the method as it's run here weren't blind: the calculation, and our rules for which values count, were refined after results on those cases had been seen, though nothing was fitted to them. With earlier builds and no larger supercell, a blind test passed our mark on 28 levels of Ti to Cu, nearly all in tetrahedral semiconductors, whose depths were 0.18 eV from measured ones on average (21% of the mean depth), though both in gaps of over 3.5 eV were 0.8 eV too high. Formation energies were checked only for 8 interstitial 3d metals in Si, and were 0.43 eV (16%) from measured ones on average, and mostly too low.", "formation_energies": "They are VASP's, all lowered by 0.03 eV, which is our DFT code's difference from it on single points at a charge of +1, each with its own elements. That is because VASP's PAW files here are lighter."}, "values": {"host_band_gap_in_HSE06_eV": 2.23, "stable_charges": [2, 1, 0], "further_charges_may_be_stable": true, "transition_levels": [{"charges": "+2/+1", "above_valence_band_eV": 0.57, "below_conduction_band_eV": 1.66}, {"charges": "+1/0", "above_valence_band_eV": null, "below_conduction_band_eV": null}], "formation_energy_with_fermi_level_at_valence_band_top_eV": {"+3": 2.75, "+2": 2.7, "+1": 3.27, "0": null, "-1": 8.03}, "formation_energy_with_fermi_level_in_mid_gap_eV": 4.38, "growth_for_these_energies": {"favours_the_defect": "most", "chemical_potentials_from_elements_at_0_K_eV": {"Co": -0.4, "C": 0.0}, "in_equilibrium_with": ["solid CoSi from the Materials Project"]}, "unpaired_electrons": {"+2": 1, "+1": 0, "0": 1}}, "bader_charges": {"method": "Bader's partition of r²SCAN's density in our DFT code, on VASP's structures and spins, in units of e. They are usually much smaller than formal charges.", "by_the_cell's_charge": {"+2": {"guest": -0.53, "atom_that_it_replaces": -2.89, "nearest_neighbours": [{"element": "Si", "count": 3, "mean_charge": 2.49, "in_the_perfect_crystal": 2.89}, {"element": "C", "count": 3, "mean_charge": -2.76, "in_the_perfect_crystal": -2.89}]}, "+1": {"guest": -1.03, "atom_that_it_replaces": -2.89, "nearest_neighbours": [{"element": "Si", "count": 3, "mean_charge": 2.52, "in_the_perfect_crystal": 2.89}, {"element": "C", "count": 3, "mean_charge": -2.81, "in_the_perfect_crystal": -2.89}]}}}, "second_code": {"method": "Our DFT code repeated the stable states in r²SCAN as single points on VASP's structures and spins, with its own PAW files and its own energies of the elements. It then searched each for a lower electronic state, with the spin free and the atoms held. The structures, the band edges, any change in a larger supercell and any hydrogen-like estimate are taken from the first calculation, so those aren't checked. For a localised carrier only the closed shell at its structure was repeated, since its energy is taken from that.", "levels_above_valence_band": {"(+2/+1)": {"VASP_eV": 0.57, "dft_eV": 0.6, "difference_as_percent_of_the_gap": 1.5}}, "formation_energy_from_the_elements_in_mid_gap": {"VASP_eV": 4.01, "dft_eV": 3.99, "difference_as_percent": -0.7}, "search_by_charge": {"+2": "It found no state more than 0.05 eV lower.", "+1": "It found no state more than 0.05 eV lower."}}, "g0w0": {"method": "Our DFT code ran G₀W₀ from r²SCAN, without spin–orbit coupling, on the host's own cell, with a k-mesh of 6×6×6, and on the defect's closed shells, with the supercell's 72 sites and one k-point. A closed shell's quasiparticle gives the level with the atoms held, and our own code corrects that for the cell's size, taking its charge as a point. VASP's energy of the relaxation that follows is added where an electron leaves, and subtracted where one arrives. A level that takes several electrons at once is the mean of its steps. These levels weren't converged in the cell's size or checked against measurements, and a d or f level can depend strongly on the functional from which G₀W₀ starts.", "host's_gap_eV": 2.59, "levels": {"(+2/+1)": {"r²SCAN's_level_as_percent_of_HSE06's_gap": 26, "G₀W₀'s_level_above_its_valence_band_eV": 0.64, "as_percent_of_its_gap": 25, "steps": [{"from_charge": 1, "to_charge": 2, "G₀W₀'s_level_with_the_atoms_held_eV": 0.32, "r²SCAN's_relaxation_energy_eV": 0.33, "change_in_a_larger_supercell_eV": -0.01}]}}}}, "HSE06": {"method": {"name": "HSE06 supercell at one k-point, with the atoms relaxed from where r²SCAN left them after a search in PBEsol, and also from where the other hybrid did, and corrected for its size, with r²SCAN's changes of energy in a larger supercell of 144 atoms", "program": "Our DFT code, after the semilocal runs in VASP 6.6.1, with our own scripts for the search, the relaxations and the size correction", "known_error": "As it's run here, against 45 measured levels of 3d metals on a site (19 in Si or Ge), this method was 0.18 eV off on average, or 16% of the gap (101% at worst), where guessing mid-gap is 24% off. Any that it didn't find in the gap (7) count as at its edge. That missed our pass mark, since it often mistook the change from one guest to another. As it's run here, 30 levels of 3d metals were 0.18 eV from measured ones on average, or 21% of their mean depth. Any that it didn't find in the gap (5) count as at its edge. The tests of the method as it's run here weren't blind: the calculation, and our rules for which values count, were refined after results on those cases had been seen, though nothing was fitted to them."}, "values": {"host_band_gap_eV": 2.23, "stable_charges": [2, 1, 0], "further_charges_may_be_stable": true, "transition_levels": [{"charges": "+2/+1", "above_valence_band_eV": 0.75, "below_conduction_band_eV": 1.48}, {"charges": "+1/0", "rests_on": "a hydrogen-like model with r²SCAN's band mass", "above_valence_band_eV": 2.19, "below_conduction_band_eV": 0.04, "kind": "shallow donor"}], "capture_of_a_carrier": {"charge_before": 2, "captures": "electron", "zero_phonon_line_eV": 1.48, "relaxation_energy_eV": 0.37, "mean_phonon_energy_meV": 75, "huang_rhys_factor": 4.9, "classical_barrier_to_nonradiative_capture_eV": 0.83, "emission_peak_if_radiative_eV": 1.11, "emission_width_at_300_K_eV": 0.41}}}, "DD-RSH-CAM": {"method": {"name": "DD-RSH-CAM supercell at one k-point, with the atoms relaxed from where r²SCAN left them after a search in PBEsol, and also from where the other hybrid did, and corrected for its size, with r²SCAN's changes of energy in a larger supercell of 144 atoms", "program": "Our DFT code, after the semilocal runs in VASP 6.6.1, with our own scripts for the search, the relaxations and the size correction", "known_error": "As it's run here, against 42 measured levels of 3d metals on a site (19 in Si or Ge), this method was 0.23 eV off on average, or 19% of the gap (89% at worst), where guessing mid-gap is 24% off. Any that it didn't find in the gap (7) count as at its edge. That missed our pass mark, since it often mistook the change from one guest to another. It gave no value for 3 more. As it's run here, 27 levels of 3d metals were 0.44 eV from measured ones on average, or 51% of their mean depth. We count that as a miss. Any that it didn't find in the gap (7) count as at its edge. It gave no value for 3 more, which may be the harder ones. The tests of the method as it's run here weren't blind: the calculation, and our rules for which values count, were refined after results on those cases had been seen, though nothing was fitted to them."}, "values": {"host_band_gap_eV": 2.44, "stable_charges": [3, 2, 1, 0, -1], "further_charges_may_be_stable": true, "transition_levels": [{"charges": "+3/+2", "above_valence_band_eV": 0.66, "below_conduction_band_eV": 1.79}, {"charges": "+2/+1", "above_valence_band_eV": 1.54, "below_conduction_band_eV": 0.9}, {"charges": "+1/0", "rests_on": "a hydrogen-like model with r²SCAN's band mass", "above_valence_band_eV": 2.4, "below_conduction_band_eV": 0.04, "kind": "shallow donor"}, {"charges": "0/-1", "above_valence_band_eV": 2.41, "below_conduction_band_eV": 0.03}], "capture_of_a_carrier": {"charge_before": 1, "captures": "hole", "zero_phonon_line_eV": 1.54, "relaxation_energy_eV": 0.47, "mean_phonon_energy_meV": 73, "huang_rhys_factor": 6.5, "classical_barrier_to_nonradiative_capture_eV": 0.6, "emission_peak_if_radiative_eV": 1.07, "emission_width_at_300_K_eV": 0.46}}}}, "formation_energy_from_the_elements_in_mid_gap": {"about": "The guest comes from its element at 0 K, and any atom that it replaces returns to its own, so no compound limits their chemical potentials. The Fermi level is in the middle of HSE06's gap, and each method has its own lowest charge there. The elements have r²SCAN's structures and magnetic orders in each method, but for weak moments and moves worth under 0.05 eV, and any change that r²SCAN found in a larger supercell is added in each. Unless it's noted otherwise, the r²SCAN and rev-vdW-DF2 values are VASP's, shifted by our DFT code's difference from it on single points in r²SCAN. The HSE06 value comes from the same code and supercells as its levels, with no dispersion forces. The rev-vdW-DF2 value comes from single points in VASP on r²SCAN's structures and spins, at each charge within 0.5 eV of the lowest in r²SCAN. HSE06's and rev-vdW-DF2's formation energies haven't been checked against measurements. HSE06's value rests on elemental Co, and a hybrid is poorly suited to a magnetic metal.", "r²SCAN": {"program": "VASP, shifted towards our DFT code", "charge": 1, "energy_eV": 3.99}, "HSE06": {"program": "our DFT code", "charge": 1, "energy_eV": 4.01, "by_charge_with_fermi_level_at_valence_band_top_eV": {"+2": 2.15, "+1": 2.9}}, "rev-vdW-DF2": {"program": "VASP, shifted towards our DFT code", "charge": 1, "energy_eV": 3.61}, "agreement": {"on_the_sign": "they agree", "spread_eV": 0.4, "spread_as_percent_of_the_mean_size": 10}}, "explaining_quantities": {"about": "These are for the first supercell, and the charges that came out stable, except those whose energy is only an estimate. Each functional relaxes from the last one's structure, and stops once it's predicted to gain under 8 meV more (16 in r²SCAN, after its first step), so distances may be a few hundredths of an Å off its own minimum, or still the last one's. One k-point can split bonds that should be equal, by as much as 6% for a soft centre in a narrow gap, and so a splitting of that size doesn't show a real distortion. A guest's move off its site may be false too. Orbitals are Kohn–Sham ones at the supercell's one k-point, which misses the band edges, and count from that functional's own valence-band top with no correction for the cell's charge, so they aren't transition levels. The nearest atoms needn't all be bonded.", "host_band_edges_on_r²SCAN's_structure_with_the_mean_potentials_aligned": {"r²SCAN": {"valence_band_top_eV": 0.0, "conduction_band_bottom_eV": 1.72}, "HSE06": {"valence_band_top_eV": -0.49, "conduction_band_bottom_eV": 1.74}}, "host_static_permittivity_in_r²SCAN_principal_values": [9.9, 9.9, 9.9], "r²SCAN": {"moments_and_shares": "within VASP's atomic spheres", "nearest_atoms_of_the_replaced_atom_Å": {"Si": [1.89, 1.89, 1.89, 1.89]}, "by_charge": {"+2": {"nearest_atoms_Å": {"C": [2.05, 2.1, 2.1], "Si": [2.16, 2.16, 2.16, 2.5, 2.5, 2.54]}, "guest_off_its_site_Å": 1.47, "largest_move_of_a_host_atom_Å": 0.25, "the_cell's_moment_μB": 1, "moment_on_the_guest_μB": 0.88, "highest_filled_orbital": {"eV": 0.21, "percent_on_the_guest": 70}, "lowest_empty_orbital": {"eV": 0.91, "percent_on_the_guest": 77}}, "+1": {"nearest_atoms_Å": {"Si": [2.08, 2.09, 2.09, 2.55, 2.55, 2.56], "C": [2.14, 2.14, 2.14]}, "guest_off_its_site_Å": 1.37, "largest_move_of_a_host_atom_Å": 0.17, "the_cell's_moment_μB": 0, "highest_filled_orbital": {"eV": 0.38, "percent_on_the_guest": 71}, "lowest_empty_orbital": {"eV": 2.29, "percent_on_the_guest": 19}}, "0": {"is_settled": false, "nearest_atoms_Å": {"C": [2.08, 2.08, 2.08], "Si": [2.1, 2.1, 2.11, 2.42, 2.42, 2.42]}, "guest_off_its_site_Å": 1.6, "largest_move_of_a_host_atom_Å": 0.11, "percent_of_the_trapped_carrier_on_the_guest": 13}}}, "HSE06": {"moments_and_shares": "Hirshfeld's and Voronoi's, in our DFT code", "nearest_atoms_of_the_replaced_atom_Å": {"Si": [1.89, 1.89, 1.89, 1.89]}, "by_charge": {"+2": {"nearest_atoms_Å": {"C": [2.05, 2.1, 2.11], "Si": [2.15, 2.15, 2.16, 2.51, 2.51, 2.55]}, "guest_off_its_site_Å": 1.45, "largest_move_of_a_host_atom_Å": 0.26, "the_cell's_moment_μB": 1, "moment_on_the_guest_μB": 0.98, "highest_filled_orbital": {"eV": -0.11, "percent_on_the_guest": 24}, "lowest_empty_orbital": {"eV": 2.25, "percent_on_the_guest": 42}}, "+1": {"nearest_atoms_Å": {"Si": [2.08, 2.08, 2.08, 2.56, 2.56, 2.56], "C": [2.13, 2.13, 2.14]}, "guest_off_its_site_Å": 1.36, "largest_move_of_a_host_atom_Å": 0.17, "the_cell's_moment_μB": 0, "highest_filled_orbital": {"eV": 0.17, "percent_on_the_guest": 45}, "lowest_empty_orbital": {"eV": 2.93, "percent_on_the_guest": 6}}}}, "DD-RSH-CAM": {"moments_and_shares": "Hirshfeld's and Voronoi's, in our DFT code", "nearest_atoms_of_the_replaced_atom_Å": {"Si": [1.89, 1.89, 1.89, 1.89]}, "by_charge": {"+3": {"nearest_atoms_Å": {"C": [2.05, 2.1, 2.11], "Si": [2.22, 2.23, 2.23, 2.53, 2.54]}, "guest_off_its_site_Å": 1.45, "largest_move_of_a_host_atom_Å": 0.33, "the_cell's_moment_μB": 2, "moment_on_the_guest_μB": 1.99, "highest_filled_orbital": {"eV": -0.37, "percent_on_the_guest": 2}, "lowest_empty_orbital": {"eV": 2.75, "percent_on_the_guest": 15}}, "+2": {"nearest_atoms_Å": {"C": [2.1, 2.15, 2.16], "Si": [2.17, 2.17, 2.17, 2.57, 2.57]}, "guest_off_its_site_Å": 1.34, "largest_move_of_a_host_atom_Å": 0.32, "the_cell's_moment_μB": 1, "moment_on_the_guest_μB": 1.67, "highest_filled_orbital": {"eV": 0.25, "percent_on_the_guest": 35}, "lowest_empty_orbital": {"eV": 2.91, "percent_on_the_guest": 15}}, "+1": {"nearest_atoms_Å": {"Si": [2.1, 2.1, 2.1], "C": [2.21, 2.21, 2.22]}, "guest_off_its_site_Å": 1.19, "largest_move_of_a_host_atom_Å": 0.24, "the_cell's_moment_μB": 0, "moment_on_the_guest_μB": 1.24, "highest_filled_orbital": {"eV": 0.85, "percent_on_the_guest": 35}, "lowest_empty_orbital": {"eV": 3.06, "percent_on_the_guest": 5}}, "-1": {"nearest_atoms_Å": {"Si": [2.16, 2.21, 2.21, 2.22], "C": [2.67, 2.67, 2.69]}, "guest_off_its_site_Å": 0.57, "largest_move_of_a_host_atom_Å": 0.84, "the_cell's_moment_μB": 0, "moment_on_the_guest_μB": 1.22, "highest_filled_orbital": {"eV": 1.62, "percent_on_the_guest": 4}, "lowest_empty_orbital": {"eV": 3.27, "percent_on_the_guest": 5}}}}}, "structure": {"host": {"relaxed_in": "r²SCAN", "relaxed_by": "our DFT code", "cell": {"a": 4.357}, "sites": [["Si", "4a", 0, 0, 0], ["C", "4c", 0.25, 0.25, 0.25]], "starting_structure": "a measured one from the Crystallography Open Database"}, "defect_in_r²SCAN": {"supercell_vectors_Å": [[0.0, -4.357, 8.713], [8.713, 0.0, 4.357], [-4.357, 8.713, 0.0]], "the_16_nearest_atoms_from_the_guest_by_charge_Å": {"+2": [["C", 1.32, -0.83, 1.32], ["C", 1.33, 1.38, -0.85], ["C", -0.85, 1.39, 1.33], ["Si", -2.11, 0.36, 0.29], ["Si", 0.28, 0.36, -2.11], ["Si", 0.31, -2.12, 0.33], ["Si", 0.22, 0.29, 2.47], ["Si", 2.47, 0.28, 0.22], ["Si", 0.23, 2.52, 0.23], ["C", 1.33, -3.04, -0.88], ["C", 1.32, -0.83, -3.06], ["C", -3.07, -0.82, 1.33], ["C", -0.89, -3.05, 1.35], ["C", -3.08, 1.38, -0.88], ["C", -0.89, 1.38, -3.08], ["Si", -2.05, -1.99, -2.04]], "+1": [["Si", 0.36, -2.02, 0.36], ["Si", -2.02, 0.37, 0.36], ["Si", 0.36, 0.36, -2.02], ["C", 1.41, -0.78, 1.4], ["C", -0.78, 1.42, 1.4], ["C", 1.41, 1.41, -0.79], ["Si", 0.29, 0.3, 2.51], ["Si", 2.52, 0.29, 0.29], ["Si", 0.3, 2.52, 0.29], ["Si", -1.93, -1.92, -1.93], ["C", -0.8, -3.01, 1.4], ["C", 1.41, -3.01, -0.8], ["C", -3.02, -0.79, 1.41], ["C", -3.01, 1.41, -0.8], ["C", 1.41, -0.8, -3.01], ["C", -0.8, 1.41, -3.02]], "0, not settled": [["C", 1.32, -0.91, 1.32], ["C", -0.91, 1.32, 1.31], ["C", 1.31, 1.32, -0.92], ["Si", 0.23, -2.08, 0.23], ["Si", -2.08, 0.22, 0.21], ["Si", 0.22, 0.22, -2.08], ["Si", 2.4, 0.17, 0.16], ["Si", 0.17, 0.18, 2.4], ["Si", 0.17, 2.41, 0.17], ["C", -3.12, -0.92, 1.26], ["C", -0.94, -3.12, 1.26], ["C", 1.26, -3.12, -0.93], ["C", 1.25, -0.93, -3.13], ["C", -3.12, 1.26, -0.93], ["C", -0.94, 1.26, -3.13], ["Si", -2.07, -2.05, -2.07]]}}}, "notes": {"on all the methods": ["Charges from +3 to −3 were calculated, in a supercell of 72 atoms whose images lie 9.7 Å apart. There, at one mean-value k-point, away from Γ, VASP relaxed 91 defect structures with PBEsol, and then, with r²SCAN, the best at each charge that the defect held. A relaxation stops, often at its first step in the second functional, once it is predicted to gain under 4 meV more in the first or 8 meV in the second (16 after its first step), and that gain is counted. One that runs out of steps may have up to 50 meV left. The size correction (after Kumagai and Oba) uses a static permittivity of 9.9. Of the structures in PBEsol, 52 began from random distortions, at charges of +3, +2, +1, 0 and −1. Where PBEsol left other forms near the best there, the lowest few were relaxed in r²SCAN too. Last, six in PBEsol began from the best structure of a nearby charge. That stage found no clearly lower state that is counted. Since the first supercell's size can decide between close structures, one more of them, at a charge of +1, was relaxed in r²SCAN in a larger one too. No clearly lower state came of that.", "Only the nearest neighbours are listed, so longer bonds may be left out.", "Every value leaves out spin–orbit coupling, which in r²SCAN hardly changes the host's gap.", "The host was relaxed with its symmetry kept. On a coarser k-mesh that both codes took, VASP's gap with the supercell's PAW files differs from our DFT code's in HSE06 by +0.004 eV (+0.2%), and in DD-RSH-CAM by +0.025 eV (+1.0%).", "DD-RSH-CAM's share of exact exchange comes from the electronic permittivity in r²SCAN, and wasn't made self-consistent. Fitted to the screening in the random-phase approximation on r²SCAN's bands, its inverse range is 1.45 Å⁻¹.", "The search can still miss a lower structure. In 91 settled defects of a random sample, twelve further random starting structures at each charge that they held lowered the least energy at some Fermi level by over 0.1 eV in 11, in r²SCAN's first supercell. The median of those falls was 0.4 eV (17% of the gap), and the largest 1.9 eV. Counting unstable charges too, 27 of 424 states fell by over 0.1 eV. This record's values include no such further random structures.", "To scale any error here, 0.1 eV is 4.5% of this crystal's gap in HSE06. The tests and other runs of ours that the methods' notes cite mostly used earlier builds of the programs."], "on r²SCAN": ["Aligned by the mean electrostatic potential, HSE06's valence-band top lies 0.49 eV below r²SCAN's, and its conduction-band bottom 0.01 eV above r²SCAN's, whose gap is 1.72 eV with the supercell's settings. Unless it is said below, a deep level stays put while those edges move, so its depth changes by that edge's shift.", "With r²SCAN, VASP also relaxed the states that are stable or nearly so in a larger supercell, of 144 atoms whose images lie 12.7 Å apart, and corrected them likewise. That changed their energies by −0.08 eV at +3, −0.07 eV at +2, −0.08 eV at +1, −0.05 eV at 0 and −0.03 eV at 0 with the electron trapped. The results include those changes, while the structures and the relaxation that follows a capture are the first cell's. Any other charge takes the change of the nearest one that was repeated without a trapped carrier. Counting from the valence-band top, the first cell alone gave (+2/+1) at 0.58 eV; (+1/0) at 2.04 eV. Not all of that is settled.", "It isn't known whether the defect can turn negative.", "At a charge of +1, it has 3 Si at 2.09 Å and 3 C at 2.14 Å, where C had 4 Si at 1.89 Å (of which 1 Si is now 3.34 Å away), and lies 1.4 Å off the site. At a charge of +2, with one unpaired electron and 80% of the atoms' spin on one Co, it has 3 C at 2.05 to 2.10 Å and 3 Si at 2.16 Å, where C had 4 Si at 1.89 Å (of which 1 Si is now 3.51 Å away), and lies 1.5 Å off the site. At a charge of 0 the defect has the localised electron. 31% of its orbital is on one Si, with 13% on one Co nearby. The Si's 3 bonds to C, of 1.86 Å, lengthen by 0.02 Å.", "At a charge of −1 it or the atoms near it can rearrange, but the best such structure that was found misses being stable by 0.45 eV where it comes nearest: it has 4 Si at 2.13 to 2.18 Å, where C had 4 Si at 1.89 Å, and lies 0.5 Å off the site, and one Si atom has moved 0.8 Å away from the defect's site.", "Of that relaxation, 0.09 eV is the correction for the cell's size, mostly for the ions' polarisation beyond it. The motion and its forces are only those within the cell. By the forces that set off that motion, the phonons' mean energy is 73 meV, and so the Huang–Rhys factor is 5.0. That makes the band 0.39 eV wide at half its height in the cold, and 0.41 eV at 300 K. The two states' parabolas cross 1.1 eV up, which is the classical barrier to capture without light. Any error in HSE06's gap passes into these energies. Stiff modes rule the phonons' mean energy, so the Huang–Rhys factor is a lower bound. This isn't the light of a transition within Co's own d or f shells, which wasn't calculated. In our tests of an earlier version of this method in GaN, emission peaks were 0.15 to 0.9 eV too low, or 4 to 26% of its gap.", "Where Co has a partly filled d or f shell, its levels are less sure, since r²SCAN misplaces such a shell.", "At a charge of 0 the electron is loosely trapped. In our tests such ones came out up to 1.1 eV deeper than in HSE06, so that charge's energy and levels aren't settled.", "These numbers aren't settled, and are only for information. With the Fermi level at the valence-band top, the formation energy came out at 5.36 eV at a charge of 0. A localised carrier's energy is from an orbital of the distorted cell without it, and moves with its band edge from r²SCAN to HSE06. Counted from the valence-band top, the runs put the level (+1/0) at 2.09 eV.", "The size correction reaches 2.0 eV in the first supercell, so the energy at a charge of +3 is less sure.", "The chemical potentials rest on energies at 0 K in r²SCAN, by our DFT code, of the elements, the host and any competing phases, each relaxed within its symmetry and searched for lower magnetic states in small cells. Those phases were picked from lists of known and predicted crystals by earlier calculations and learned potentials' estimates, so one may have been missed. Unmeasured cells that seem to be only the host with a little of the guest weren't counted.", "The formation energy depends only on the difference between the two chemical potentials, and other pairs may give the same."], "on HSE06": ["Our DFT code then relaxed the perfect cell and eleven of the defect's structures in HSE06, on the same lattice. The perfect cell's atoms hardly moved. The valence-band top is the perfect cell's highest level, moved by HSE06's step from its k-point to the true top, and the gap of 2.2 eV is HSE06's by our DFT code.", "At each structure's end our DFT code searched for a lower electronic state, with the net spin free. The atoms were held in that search, so it can miss a state that is lower only once they have moved. For the states that count it found none more than 0.03 eV lower.", "At a charge of +1 the defect was also relaxed from the structure and spin that it has in DD-RSH-CAM, which gave no clearly lower state that it holds tightly. At a charge of −1 the defect was also relaxed from the structure and spin that it has in DD-RSH-CAM, which gave no clearly lower state that it holds tightly.", "With r²SCAN, VASP also relaxed the states that are stable or nearly so in a larger supercell, of 144 atoms whose images lie 12.7 Å apart, and corrected them likewise. That changed their energies by −0.08 eV at +3, −0.07 eV at +2, −0.08 eV at +1 and −0.03 eV at 0. HSE06 wasn't run in that cell, and its energies at those charges are given the same changes. Any other charge takes the change of the nearest one that was repeated without a trapped carrier. Where its own electron is spread and not trapped, that state takes the change of the one without it.", "As the Fermi level rises through the gap, the defect's charge goes from +2 to +1, then 0. (+2/+1) lies 0.75 eV above the valence-band top and 1.48 eV below the conduction-band bottom. (+1/0) is shallow: no deeper state of its electron was found, and a hydrogen-like model with a calculated band mass of 0.29 free-electron masses binds it by roughly 0.041 eV. No negative state was found to be stable in the gap (but no starting structure put a second electron into the first one's distortion).", "Counting from the valence-band top, the study from r²SCAN's energies, in the same gap, has (+2/+1) at 0.57 eV; (+1/0) at 2.09 eV. That study's energy at a charge of 0 isn't plain r²SCAN's, whose self-interaction tends to spread a carrier. The trapped electron's energy is taken from its orbital, as calculated in the same structure without that carrier. Not all of that study's levels are settled.", "At a charge of +1, it has 3 Si at 2.08 Å and 3 C at 2.13 Å, where C had 4 Si at 1.89 Å (of which 1 Si is now 3.30 Å away), and lies 1.4 Å off the site. At a charge of +2, with one unpaired electron and 82% of the atoms' spin on one Co, it has 3 C at 2.05 to 2.11 Å and 3 Si at 2.16 Å, where C had 4 Si at 1.89 Å (of which 1 Si is now 3.47 Å away), and lies 1.4 Å off the site.", "At a charge of −1 it can rearrange, but the best such structure that was found misses being stable by 0.37 eV where it comes nearest: it has 4 Si at 2.15 Å, where C had 4 Si at 1.89 Å, and lies 0.5 Å off the site, and one Si atom has moved 0.8 Å away from the defect's site.", "The defect's own relaxation in HSE06 gained 0.03 eV at +3, 0.01 eV at +2, 0.01 eV at +1, 0.01 eV at 0 and 0.02 eV at −1.", "At a charge of +2 the defect can capture an electron from the conduction-band bottom, which frees 1.48 eV. The atoms then move, by 1.1 amu^½ Å in mass-weighted distance, and give 0.37 eV to phonons, so the emission peaks at 1.11 eV. Of that relaxation, 0.10 eV is the correction for the cell's size, mostly for the ions' polarisation beyond it. The motion and its forces are only those within the cell. By the forces that set off that motion, the phonons' mean energy is 75 meV, and so the Huang–Rhys factor is 4.9. That makes the band 0.39 eV wide at half its height in the cold, and 0.41 eV at 300 K. The two states' parabolas cross 0.83 eV up, which is the classical barrier to capture without light. Any error in HSE06's gap passes into these energies. Stiff modes rule the phonons' mean energy, so the Huang–Rhys factor is a lower bound. This isn't the light of a transition within Co's own d or f shells, which wasn't calculated. This hybrid's light, as it's calculated here, wasn't checked against measurement.", "Where Co has a partly filled d or f shell, its levels are less sure, since its starting structures and spins come from semilocal functionals, and a hybrid too can misplace such a shell.", "These further numbers aren't settled. States at a charge of −2 and −3 aren't counted, since a carrier is held only weakly or loosely, and a distortion that wasn't calculated might trap it. If they are counted, then by HSE06's own states, at +3, +2, +1, 0, −1, −2 and −3, the uncounted state at a charge of −3 misses being stable by 3.08 eV, and the uncounted state at a charge of −2 misses being stable by 1.46 eV. The energy of so spread an electron depends on the cell. At its one k-point, the perfect crystal's lowest empty level lies 0.73 eV above the conduction-band bottom, and the electron gains up to 0.18 eV by exchange with itself.", "A shallow level's depth isn't the hybrid's own, since the model takes the mass and permittivity that the study in r²SCAN used."], "on DD-RSH-CAM": ["Our DFT code then relaxed the perfect cell and eleven of the defect's structures in DD-RSH-CAM, on the same lattice. The perfect cell's atoms hardly moved. The valence-band top is the perfect cell's highest level, moved by DD-RSH-CAM's step from its k-point to the true top, and the gap of 2.4 eV is DD-RSH-CAM's by our DFT code. DD-RSH-CAM's share of exact exchange falls from 100% at short range to 15% at long range, which is the inverse of the crystal's electronic permittivity, and is half way between at 0.3 Å.", "At each structure's end our DFT code searched for a lower electronic state, with the net spin free. The atoms were held in that search, so it can miss a state that is lower only once they have moved. At a charge of +1 the state that counts is that search's, with opposed moments and no net spin, and lies 0.34 eV below the state with no net spin from which the search began, which is part of its gain on relaxing. At a charge of −1 the state that counts is that search's, with opposed moments and no net spin, and lies 0.45 eV below the state with no net spin from which the search began, which is part of its gain on relaxing.", "At a charge of +1 the defect was also relaxed from the structure and spin that it has in HSE06, which gave no clearly lower state that it holds tightly. At a charge of −1 the defect was also relaxed from the structure and spin that it has in HSE06, which gave no clearly lower state that it holds tightly.", "With r²SCAN, VASP also relaxed the states that are stable or nearly so in a larger supercell, of 144 atoms whose images lie 12.7 Å apart, and corrected them likewise. That changed their energies by −0.08 eV at +3, −0.07 eV at +2, −0.08 eV at +1 and −0.03 eV at 0. DD-RSH-CAM wasn't run in that cell, and its energies at those charges are given the same changes. Any other charge takes the change of the nearest one that was repeated without a trapped carrier. Where its own electron is spread and not trapped, that state takes the change of the one without it.", "As the Fermi level rises through the gap, the defect's charge goes from +3 to +2, then +1, then 0, then −1. (+3/+2) lies 0.66 eV above the valence-band top and 1.79 eV below the conduction-band bottom. (+2/+1) lies 1.54 eV above the valence-band top and 0.90 eV below the conduction-band bottom. (+1/0) is shallow: no deeper state of its electron was found, and a hydrogen-like model with a calculated band mass of 0.29 free-electron masses binds it by roughly 0.041 eV. (0/−1) lies 2.41 eV above the valence-band top and 0.03 eV below the conduction-band bottom.", "Counting from the valence-band top, the study from r²SCAN's energies, in HSE06's gap of 2.2 eV, has (+2/+1) at 0.57 eV; (+1/0) at 2.09 eV. That study's energy at a charge of 0 isn't plain r²SCAN's, whose self-interaction tends to spread a carrier. The trapped electron's energy is taken from its orbital, as calculated in the same structure without that carrier. Not all of that study's levels are settled.", "At a charge of −1, it has 4 Si at 2.16 to 2.22 Å, where C had 4 Si at 1.89 Å, and lies 0.6 Å off the site, and one Si atom has moved 0.8 Å away from the defect's site. At a charge of +1, it has 3 Si at 2.10 Å and 3 C at 2.21 Å, where C had 4 Si at 1.89 Å (of which 1 Si is now 3.00 Å away), and lies 1.2 Å off the site. At a charge of +2, with one unpaired electron and 70% of the atoms' spin on one Co, it has 3 C at 2.10 to 2.16 Å and 3 Si at 2.17 Å, where C had 4 Si at 1.89 Å (of which 1 Si is now 3.30 Å away), and lies 1.3 Å off the site. At a charge of +3, with two unpaired electrons and 87% of the atoms' spin on one Co, it has 3 C at 2.05 to 2.11 Å and 3 Si at 2.23 Å, where C had 4 Si at 1.89 Å (of which 1 Si is now 3.49 Å away), and lies 1.4 Å off the site.", "The defect's own relaxation in DD-RSH-CAM gained 0.10 eV at +3, 0.07 eV at +2, 0.37 eV at +1, 0.06 eV at 0 and 0.47 eV at −1.", "At a charge of +1 the defect can capture a hole from the valence-band top, which frees 1.54 eV. The atoms then move, by 1.6 amu^½ Å in mass-weighted distance, and give 0.47 eV to phonons, so the emission peaks at 1.07 eV. Of that relaxation, 0.13 eV is the correction for the cell's size, mostly for the ions' polarisation beyond it. The motion and its forces are only those within the cell. By the forces that set off that motion, the phonons' mean energy is 73 meV, and so the Huang–Rhys factor is 6.5. That makes the band 0.44 eV wide at half its height in the cold, and 0.46 eV at 300 K. The two states' parabolas cross 0.60 eV up, which is the classical barrier to capture without light. Any error in DD-RSH-CAM's gap passes into these energies. Stiff modes rule the phonons' mean energy, so the Huang–Rhys factor is a lower bound. This isn't the light of a transition within Co's own d or f shells, which wasn't calculated. This hybrid's light, as it's calculated here, wasn't checked against measurement.", "Where Co has a partly filled d or f shell, its levels are less sure, since its starting structures and spins come from semilocal functionals, and a hybrid too can misplace such a shell.", "These further numbers aren't settled. States at a charge of −2 and −3 aren't counted, since a carrier is held only weakly or loosely, and a distortion that wasn't calculated might trap it. If they are counted, then by DD-RSH-CAM's own states, at +3, +2, +1, 0, −1, −2 and −3, the uncounted state at a charge of −3 misses being stable by 2.93 eV, and the uncounted state at a charge of −2 misses being stable by 0.94 eV. The energy of so spread an electron depends on the cell. At its one k-point, the perfect crystal's lowest empty level lies 0.74 eV above the conduction-band bottom, and the electron gains up to 0.31 eV by exchange with itself.", "No starting structure put a second electron into the first one's distortion, so a state with two may lie lower than any here, which would deepen its level or add one.", "A shallow level's depth isn't the hybrid's own, since the model takes the mass and permittivity that the study in r²SCAN used. The level (0/−1) lies so near the conduction-band bottom that the charge −1 may not be stable.", "No charge more positive than +3 was calculated, though it may reach one, so a level may be missing, and the formation energy too high."]}, "run_times": ["HSE06 single point, with a search for lower states, in our DFT code (72 atoms): 85 s on 8 vCPUs (AMD EPYC).", "HSE06 relaxation, with a search for lower states, in our DFT code (72 atoms): 34 s on 8 vCPUs (AMD EPYC).", "HSE06 band edges of the host in our DFT code (2 atoms): 5 s on 16 vCPUs (AMD EPYC).", "HSE06 relaxation, with a search for lower states, in our DFT code, 11 runs (72 atoms): 14 to 27 s each on one H200.", "DD-RSH-CAM single point, with a search for lower states, in our DFT code (72 atoms): 107 s on 8 vCPUs (AMD EPYC).", "DD-RSH-CAM relaxation, with a search for lower states, in our DFT code (72 atoms): 48 s on 8 vCPUs (AMD EPYC).", "DD-RSH-CAM band edges of the host in our DFT code (2 atoms): 7 s on 16 vCPUs (AMD EPYC).", "DD-RSH-CAM relaxation, with a search for lower states, in our DFT code, 11 runs (72 atoms): 26 to 54 s each on one H200.", "HSE06 single point, with a search for lower states, in our DFT code (72 atoms): 8 s on one H200.", "DD-RSH-CAM single point, with a search for lower states, in our DFT code (72 atoms): 34 s on one H200.", "HSE06 single point of a reference in our DFT code, 2 runs (2 to 4 atoms): 16 to 239 s each on 8 vCPUs (AMD EPYC).", "r²SCAN single point, with a search for lower states, in our DFT code, 4 runs (72 atoms): 25 to 71 s each on 8 vCPUs (AMD EPYC, Intel Xeon).", "r²SCAN single point of a reference in our DFT code, 2 runs (2 to 4 atoms): 4 to 28 s each on 8 vCPUs (AMD EPYC).", "G₀W₀ of the host in our DFT code (2 atoms): 9 s on 16 vCPUs (Intel Xeon).", "G₀W₀ of a doped supercell in our DFT code (72 atoms): 47 s on 16 vCPUs (AMD EPYC)."]}